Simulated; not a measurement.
{"formula": "Zn4SeS3", "space_group": "P-43m", "property": "a dopant's or impurity's charge states, levels and formation energy", "of": {"defect": "interstitial Ar"}, "series": ["Guests between the atoms in Zn4SeS3 (P-43m)", "Ar between the atoms in different crystals"], "results": {"r²SCAN": {"method": {"name": "r²SCAN supercell at one k-point, searched from several starting structures in PBEsol, corrected for its size, and set against HSE06's band edges, with the energies of the states that are stable or nearly so from a larger supercell of 96 atoms", "program": "VASP 6.6.1 for the supercells and the alignment of the band edges, and our DFT code for the host's permittivities, gap in HSE06 and competing phases, with our own scripts for the search, the relaxations and the size correction", "known_error": "As it's run here, against 10 measured levels of interstitials (all in Si or Ge), this method was 0.08 eV off on average, or 7% of the gap (18% at worst), where guessing mid-gap is 27% off. Any that it didn't find in the gap (2) count as at its edge. That passed our mark. The tests of the method as it's run here weren't blind: the calculation, and our rules for which values count, were refined after results on those cases had been seen, though nothing was fitted to them. Formation energies were checked only for 8 interstitial 3d metals in Si, and were 0.43 eV (16%) from measured ones on average, and mostly too low.", "formation_energies": "They are VASP's, all lowered by 0.03 eV, which is our DFT code's difference from it on single points at a charge of 0, each with its own elements. That is because VASP's PAW files here are lighter."}, "values": {"host_band_gap_in_HSE06_eV": 3.03, "stable_charges": [2, 0], "further_charges_may_be_stable": true, "transition_levels": [{"charges": "+2/0", "above_valence_band_eV": 0.99, "below_conduction_band_eV": 2.04}], "formation_energy_with_fermi_level_at_valence_band_top_eV": {"+2": 2.58, "+1": 3.69, "0": 4.57, "-1": 7.83, "-2": 11.01}, "formation_energy_with_fermi_level_in_mid_gap_eV": 4.57, "growth_for_these_energies": {"favours_the_defect": "most", "chemical_potentials_from_elements_at_0_K_eV": {"Ar": 0.0}, "in_equilibrium_with": ["elemental Ar"]}, "capture_of_a_carrier": {"charge_before": 2, "captures": "electron", "zero_phonon_line_eV": 1.92, "classical_barrier_to_nonradiative_capture_eV": 0.01, "emission_peak_if_radiative_eV": null, "emission_width_at_300_K_eV": null}}, "bader_charges": {"method": "Bader's partition of r²SCAN's density in our DFT code, on VASP's structures and spins, in units of e. They are usually much smaller than formal charges.", "by_the_cell's_charge": {"+2": {"guest": -0.03, "nearest_neighbours": [{"element": "Zn", "count": 3, "mean_charge": 0.94, "in_the_perfect_crystal": 0.93}, {"element": "S", "count": 2, "mean_charge": -0.7, "in_the_perfect_crystal": -0.97}]}, "0": {"guest": -0.06, "nearest_neighbours": [{"element": "Zn", "count": 2, "mean_charge": 0.94, "in_the_perfect_crystal": 0.93}, {"element": "S", "count": 1, "mean_charge": -0.98, "in_the_perfect_crystal": -0.97}]}}}, "second_code": {"method": "Our DFT code repeated the stable states in r²SCAN as single points on VASP's structures and spins, with its own PAW files and its own energies of the elements. It then searched each for a lower electronic state, with the spin free and the atoms held. The structures, the band edges, any change in a larger supercell and any hydrogen-like estimate are taken from the first calculation, so those aren't checked.", "levels_above_valence_band": {"(+2/0)": {"VASP_eV": 0.99, "dft_eV": 0.98, "difference_as_percent_of_the_gap": -0.3}}, "formation_energy_from_the_elements_in_mid_gap": {"VASP_eV": 4.59, "dft_eV": 4.57, "difference_as_percent": -0.5}, "search_by_charge": {"+2": "It found no state more than 0.05 eV lower.", "0": "It found no state more than 0.05 eV lower."}}, "g0w0": {"method": "Our DFT code ran G₀W₀ from r²SCAN, without spin–orbit coupling, on the host's own cell, with a k-mesh of 3×3×3, and on the defect's closed shells, with the supercell's 48 sites and one k-point. A closed shell's quasiparticle gives the level with the atoms held, and our own code corrects that for the cell's size, taking its charge as a point. VASP's energy of the relaxation that follows is added where an electron leaves, and subtracted where one arrives. A level that takes several electrons at once is the mean of its steps. These levels weren't converged in the cell's size or checked against measurements, and a d or f level can depend strongly on the functional from which G₀W₀ starts.", "host's_gap_eV": 3.4, "levels": {"(+2/0)": {"r²SCAN's_level_as_percent_of_HSE06's_gap": 33, "G₀W₀'s_level_above_its_valence_band_eV": 1.23, "as_percent_of_its_gap": 36, "steps": [{"from_charge": 2, "to_charge": 1, "G₀W₀'s_level_with_the_atoms_held_eV": 3.25, "further_fall_to_the_orientation_as_found_eV": -0.05, "note": "That relaxation is to the final state as relaxed again from its copy nearest the initial structure. The further fall is probably an artefact of this supercell and its k-point. It enters the level as a relaxation does, since the larger supercell's change counts from the orientation as found.", "change_in_a_larger_supercell_eV": -0.17}, {"from_charge": 0, "to_charge": 1, "G₀W₀'s_level_with_the_atoms_held_eV": 0.41, "r²SCAN's_relaxation_energy_eV": 0.47, "further_fall_to_the_orientation_as_found_eV": -0.05, "note": "That relaxation is to the final state as relaxed again from its copy nearest the initial structure. The further fall is probably an artefact of this supercell and its k-point. It enters the level as a relaxation does, since the larger supercell's change counts from the orientation as found.", "change_in_a_larger_supercell_eV": 0.15}]}}}}, "HSE06": {"method": {"name": "HSE06 supercell at one k-point, with the atoms relaxed from where r²SCAN left them after a search in PBEsol, and corrected for its size, with r²SCAN's changes of energy in a larger supercell of 96 atoms", "program": "Our DFT code, after the semilocal runs in VASP 6.6.1, with our own scripts for the search, the relaxations and the size correction", "known_error": "As it's run here, against 9 measured levels of interstitials (all in Si or Ge), this method was 0.13 eV off on average, or 12% of the gap (28% at worst), where guessing mid-gap is 26% off. Any that it didn't find in the gap (2) count as at its edge. That missed our pass mark, since it lacked over a fifth of the levels. It gave no value for 1 more. The tests of the method as it's run here weren't blind: the calculation, and our rules for which values count, were refined after results on those cases had been seen, though nothing was fitted to them."}, "values": {"host_band_gap_eV": 3.03, "stable_charges": [2, 0], "further_charges_may_be_stable": true, "transition_levels": [{"charges": "+2/0", "above_valence_band_eV": 1.02, "below_conduction_band_eV": 2.01}]}}, "DD-RSH-CAM": {"method": {"name": "DD-RSH-CAM supercell at one k-point, with the atoms relaxed from where r²SCAN left them after a search in PBEsol, and corrected for its size, with r²SCAN's changes of energy in a larger supercell of 96 atoms", "program": "Our DFT code, after the semilocal runs in VASP 6.6.1, with our own scripts for the search, the relaxations and the size correction", "known_error": "As it's run here, against 9 measured levels of interstitials (all in Si or Ge), this method was 0.23 eV off on average, or 20% of the gap (54% at worst), and mostly too high, where guessing mid-gap is 26% off. Any that it didn't find in the gap (2) count as at its edge. That missed our pass mark, since it lacked over a fifth of the levels. It gave no value for 1 more. The tests of the method as it's run here weren't blind: the calculation, and our rules for which values count, were refined after results on those cases had been seen, though nothing was fitted to them."}, "values": {"host_band_gap_eV": 3.71, "stable_charges": [2, 0], "further_charges_may_be_stable": true, "transition_levels": [{"charges": "+2/0", "above_valence_band_eV": 1.36, "below_conduction_band_eV": 2.35}]}}}, "formation_energy_from_the_elements_in_mid_gap": {"about": "The guest comes from its element at 0 K, and any atom that it replaces returns to its own, so no compound limits their chemical potentials. The Fermi level is in the middle of HSE06's gap, and each method has its own lowest charge there. The elements have r²SCAN's structures and magnetic orders in each method, but for weak moments and moves worth under 0.05 eV, and any change that r²SCAN found in a larger supercell is added in each. Unless it's noted otherwise, the r²SCAN and rev-vdW-DF2 values are VASP's, shifted by our DFT code's difference from it on single points in r²SCAN. The HSE06 value comes from the same code and supercells as its levels, with no dispersion forces. The rev-vdW-DF2 value comes from single points in VASP on r²SCAN's structures and spins, at each charge within 0.5 eV of the lowest in r²SCAN. HSE06's and rev-vdW-DF2's formation energies haven't been checked against measurements.", "r²SCAN": {"program": "VASP, shifted towards our DFT code", "charge": 0, "energy_eV": 4.57}, "HSE06": {"program": "our DFT code", "charge": 0, "energy_eV": 4.76, "by_charge_with_fermi_level_at_valence_band_top_eV": {"+2": 2.72, "0": 4.76}}, "rev-vdW-DF2": {"program": "VASP, shifted towards our DFT code", "charge": 0, "energy_eV": 4.29}, "agreement": {"on_the_sign": "they agree", "spread_eV": 0.47, "spread_as_percent_of_the_mean_size": 10}}, "explaining_quantities": {"about": "These are for the first supercell, and the charges that came out stable, except those whose energy is only an estimate. Each functional relaxes from the last one's structure, and stops once it's predicted to gain under 8 meV more (16 in r²SCAN, after its first step), so distances may be a few hundredths of an Å off its own minimum, or still the last one's. One k-point can split bonds that should be equal, by as much as 6% for a soft centre in a narrow gap, and so a splitting of that size doesn't show a real distortion. A guest's move off its site may be false too. Orbitals are Kohn–Sham ones at the supercell's one k-point, which misses the band edges, and count from that functional's own valence-band top with no correction for the cell's charge, so they aren't transition levels. The nearest atoms needn't all be bonded.", "host_band_edges_on_r²SCAN's_structure_with_the_mean_potentials_aligned": {"r²SCAN": {"valence_band_top_eV": 0.0, "conduction_band_bottom_eV": 2.4}, "HSE06": {"valence_band_top_eV": -0.42, "conduction_band_bottom_eV": 2.62}}, "host_static_permittivity_in_r²SCAN_principal_values": [8.8, 8.8, 8.8], "r²SCAN": {"moments_and_shares": "within VASP's atomic spheres", "by_charge": {"+2": {"nearest_atoms_Å": {"Zn": [2.65, 2.83, 3.16], "S": [2.81, 3.16]}, "largest_move_of_a_host_atom_Å": 1.88, "the_cell's_moment_μB": 0, "highest_filled_orbital": {"eV": -0.24, "percent_on_the_guest": 1}, "lowest_empty_orbital": {"eV": 2.74, "percent_on_the_guest": 4}}, "0": {"nearest_atoms_Å": {"Zn": [2.43, 2.79], "S": [2.75, 3.02]}, "largest_move_of_a_host_atom_Å": 1.37, "the_cell's_moment_μB": 0, "highest_filled_orbital": {"eV": 0.37, "percent_on_the_guest": 7}, "lowest_empty_orbital": {"eV": 3.13, "percent_on_the_guest": 0}}}}, "HSE06": {"moments_and_shares": "Hirshfeld's and Voronoi's, in our DFT code", "by_charge": {"+2": {"nearest_atoms_Å": {"Zn": [2.66, 2.83, 3.16], "S": [2.8, 3.17]}, "largest_move_of_a_host_atom_Å": 1.89, "the_cell's_moment_μB": 0, "highest_filled_orbital": {"eV": -0.24, "percent_on_the_guest": 1}, "lowest_empty_orbital": {"eV": 3.53, "percent_on_the_guest": 5}}, "0": {"nearest_atoms_Å": {"Zn": [2.43, 2.79], "S": [2.79, 3.0, 3.03]}, "largest_move_of_a_host_atom_Å": 1.39, "the_cell's_moment_μB": 0, "highest_filled_orbital": {"eV": 0.36, "percent_on_the_guest": 5}, "lowest_empty_orbital": {"eV": 3.83, "percent_on_the_guest": 0}}}}, "DD-RSH-CAM": {"moments_and_shares": "Hirshfeld's and Voronoi's, in our DFT code", "by_charge": {"+2": {"nearest_atoms_Å": {"Zn": [2.65, 2.82, 3.14], "S": [2.79, 3.16]}, "largest_move_of_a_host_atom_Å": 1.88, "the_cell's_moment_μB": 0, "highest_filled_orbital": {"eV": -0.21, "percent_on_the_guest": 1}, "lowest_empty_orbital": {"eV": 4.19, "percent_on_the_guest": 5}}, "0": {"nearest_atoms_Å": {"Zn": [2.43, 2.78], "S": [2.8, 3.01]}, "largest_move_of_a_host_atom_Å": 1.39, "the_cell's_moment_μB": 0, "highest_filled_orbital": {"eV": 0.42, "percent_on_the_guest": 5}, "lowest_empty_orbital": {"eV": 4.5, "percent_on_the_guest": 0}}}}}, "structure": {"host": {"relaxed_in": "r²SCAN", "relaxed_by": "our DFT code", "cell": {"a": 5.459}, "sites": [["Zn", "4e", 0.2564, 0.2564, 0.2564], ["Se", "1a", 0, 0, 0], ["S", "3c", 0, 0.5, 0.5]], "starting_structure": "an ordered model of a disordered alloy, made by putting other elements into a structure from the Materials Project or the Crystallography Open Database and relaxing it with the learned potential PET-OMat"}, "defect_in_r²SCAN": {"supercell_vectors_Å": [[-5.459, -5.459, 5.459], [-5.459, 5.459, 5.459], [-5.459, 0.0, -10.918]], "the_16_nearest_atoms_from_the_guest_by_charge_Å": {"+2": [["Zn", -1.14, 1.91, -1.45], ["S", 2.36, -0.11, 1.51], ["Zn", -0.91, -1.7, 2.07], ["Zn", 2.7, -1.39, -0.88], ["S", -1.96, 0.06, -2.48], ["S", -1.98, -2.74, 0.36], ["Se", 0.95, -2.53, -2.22], ["Zn", 2.35, 2.11, 1.54], ["S", -1.89, 0.11, 3.0], ["S", -1.94, 2.94, 0.4], ["Zn", -3.24, -1.24, -0.97], ["Se", 0.85, 2.81, -2.35], ["Zn", -0.5, -1.28, -3.72], ["Zn", -3.27, 1.5, 1.7], ["Zn", -0.52, -4.01, -0.98], ["Se", 0.93, -2.76, 3.09]], "0": [["Zn", -0.87, 1.63, -1.58], ["S", 2.2, -1.15, 1.2], ["Zn", 0.12, -1.95, 1.99], ["S", -1.61, -0.35, -2.53], ["S", -1.6, 2.56, 0.42], ["Zn", -2.7, -1.72, -0.89], ["S", -1.39, -0.48, 3.08], ["Zn", -2.75, 0.97, 1.77], ["S", -1.35, -3.11, 0.49], ["Zn", 2.89, -1.86, -0.82], ["Zn", 2.87, 0.89, 1.89], ["Se", 1.28, 2.39, -2.3], ["Se", 1.34, -3.08, -2.24], ["Zn", -0.07, -1.7, -3.66], ["Se", 1.32, 2.31, 3.09], ["S", -4.09, -0.37, 0.41]]}}}, "notes": {"on all the methods": ["Where this defect is positive, the Ar atom itself probably stays neutral, and the carriers lie mostly on the host's atoms, so those levels aren't Ar's own. It wasn't tested whether the same distortion would hold them without the Ar, and no barrier to it was calculated.", "Charges from +3 to −2 were calculated, in a supercell of 48 atoms whose images lie 9.5 Å apart. There, at one mean-value k-point, away from Γ, VASP relaxed 176 defect structures with PBEsol, and then, with r²SCAN, the best at each charge that the defect held. A relaxation stops, often at its first step in the second functional, once it is predicted to gain under 4 meV more in the first or 8 meV in the second (16 after its first step), and that gain is counted. One that runs out of steps may have up to 50 meV left. The size correction (after Kumagai and Oba) uses a static permittivity of 8.8. Of the structures in PBEsol, 120 began from random places, at charges of +3, +2, +1, 0, −1 and −2, and seven of these came to no usable end. An earlier best structure at each such charge was also relaxed further in PBEsol, towards a tolerance of 0.2 meV. Where PBEsol left other forms near the best there, the lowest few were relaxed in r²SCAN too. Last, 13 in PBEsol began from the best structure of a nearby charge, which led to a lower state at a charge of +3. That stage, with its finds carried to nearby charges, lowered the first supercell's own state by 0.61 eV at +3, 0.07 eV at +2, 0.06 eV at 0 and 0.37 eV at −1. Since the first supercell's size can decide between close structures, five more of them, at charges of +2 and 0, were relaxed in r²SCAN in a larger one too. No clearly lower state came of that.", "Only its likeliest places and some random ones were calculated, so a lower one may have been missed.", "A guest that takes a host atom's site, and leaves that atom between the others, can count as this defect too, but the search often misses such forms. The values aren't compared with those of the two as separate defects, which may cost less.", "Only the nearest neighbours are listed, so longer bonds may be left out.", "Every value leaves out spin–orbit coupling, which in r²SCAN narrows the host's gap by 0.05 eV (2%).", "The host was relaxed with its symmetry kept. On a coarser k-mesh that both codes took, VASP's gap with the supercell's PAW files differs from our DFT code's in HSE06 by −0.020 eV (−0.7%), and in DD-RSH-CAM by −0.018 eV (−0.5%).", "DD-RSH-CAM's share of exact exchange comes from the electronic permittivity in r²SCAN, and wasn't made self-consistent. Fitted to the screening in the random-phase approximation on r²SCAN's bands, its inverse range is 1.28 Å⁻¹.", "The search can still miss a lower structure. In 91 settled defects of a random sample, twelve further random starting structures at each charge that they held lowered the least energy at some Fermi level by over 0.1 eV in 11, in r²SCAN's first supercell. The median of those falls was 0.4 eV (17% of the gap), and the largest 1.9 eV. Counting unstable charges too, 27 of 424 states fell by over 0.1 eV. This record's search had one more round than was tested there, and how often that still misses a structure wasn't measured.", "At a charge of +2, 0 and −1, the search's last stage replaced its earlier state, for a gain of under 0.5 eV. That earlier state could still be the lower in a larger supercell or a hybrid.", "To scale any error here, 0.1 eV is 3.3% of this crystal's gap in HSE06. The tests and other runs of ours that the methods' notes cite mostly used earlier builds of the programs."], "on r²SCAN": ["Aligned by the mean electrostatic potential, HSE06's valence-band top lies 0.42 eV below r²SCAN's, and its conduction-band bottom 0.22 eV above r²SCAN's, whose gap is 2.40 eV with the supercell's settings. Unless it is said below, a deep level stays put while those edges move, so its depth changes by that edge's shift.", "With r²SCAN, VASP also relaxed the states that are stable or nearly so in a larger supercell, of 96 atoms whose images lie 13.4 Å apart, and corrected them likewise. That changed their energies by +0.27 eV at +3, +0.07 eV at +2, −0.10 eV at +1, +0.05 eV at 0, +0.02 eV at −1 and +0.11 eV at −2. The results include those changes, while the structures and the relaxation that follows a capture are the first cell's. Any other charge takes the change of the nearest one that was repeated. Counting from the valence-band top, the first cell alone gave (+2/0) at 1.00 eV.", "The level (+2/0) takes more than one electron at once (negative U), and there the charge +1 lies 0.12 eV higher. No negative state was found to be stable in the gap (though the crossing (0/−1) lies only 0.23 eV inside the conduction band).", "At a charge of 0, it has 2 Zn at 2.43 to 2.79 Å and 1 S at 2.75 Å, and one S atom has moved 1.4 Å away from it. At a charge of +2, it has 3 Zn at 2.65 to 3.16 Å and 2 S at 2.81 to 3.16 Å, and one S atom has moved 1.9 Å away from it, and two S have formed a bond of 2.08 Å.", "At a charge of −2 it or the atoms near it can rearrange, but the best such structure that was found misses being stable by 0.37 eV where it comes nearest: it has 4 Zn at 2.61 to 2.93 Å, 1 Se at 2.89 Å and 3 S at 2.92 to 3.15 Å, and one Zn atom has moved 1.4 Å away from it.", "At a charge of +2 the defect can capture an electron from the conduction-band bottom, which frees 1.92 eV. Of that relaxation, 0.05 eV is the correction for the cell's size, mostly for the ions' polarisation beyond it. The motion and its forces are only those within the cell. By the forces that set off that motion, the phonons' mean energy is 27 meV, and so the Huang–Rhys factor is 63. That makes the band 0.50 eV wide at half its height in the cold, and 0.72 eV at 300 K. The two states' parabolas cross 0.01 eV up, which is the classical barrier to capture without light. Any error in HSE06's gap passes into these energies. The two charges' structures weren't found in matching places and orientations, and copies that are alike in the crystal can differ in energy in this supercell at its one k-point. So the final state was relaxed again from its copy nearest the initial structure, and ended 0.05 eV lower. The forces lead towards that copy, so the relaxation and distance above are to it. This capture is at the level (+2/+1), 1.11 eV above the valence-band top and 1.92 eV below the conduction-band bottom. That isn't among the levels above, since the state at a charge of +1 misses being stable by 0.12 eV where it comes nearest. In that state, with one unpaired electron and 70% of the atoms' spin on one S, it has 2 Zn at 2.55 to 2.72 Å and 2 S at 2.66 to 3.06 Å, and one S atom has moved 1.3 Å away from it. Stiff modes rule the phonons' mean energy, so the Huang–Rhys factor is a lower bound. By these energies so much of what the capture frees goes to phonons that it would hardly give light, so its peak and width are only for information. In our tests of an earlier version of this method in GaN, emission peaks were 0.15 to 0.9 eV too low, or 4 to 26% of its gap.", "At a charge of −2 at least one starting structure didn't settle, or moved atoms too far out for this cell, and is left out. The search stops at a charge of +3, though the defect may have more electrons to lose. So a level may be missing, and the formation energy too high where the Fermi level is low. Runs beyond it were made, but some didn't settle or moved atoms too far out for this cell.", "These numbers aren't settled, and are only for information. With the Fermi level at the valence-band top, the formation energy came out at 2.89 eV at a charge of +3.", "HSE06 often makes so wide a gap too narrow, by a few tenths of an eV or, in the widest, by over 2 eV, so levels may lie further from one edge or both than is given, and one just inside the true gap may be missed. The edges' error also passes into the formation energies of charged states, and of those with a shallow or localised carrier.", "The chemical potentials rest on energies at 0 K in r²SCAN, by our DFT code, of the elements, the host and any competing phases, each relaxed within its symmetry and searched for lower magnetic states in small cells. Those phases were picked from lists of known and predicted crystals by earlier calculations and learned potentials' estimates, so one may have been missed. Unmeasured cells that seem to be only the host with a little of the guest weren't counted."], "on HSE06": ["Our DFT code then relaxed the perfect cell and six of the defect's structures in HSE06, on the same lattice. The perfect cell's atoms hardly moved. The valence-band top and the gap of 3.03 eV are HSE06's by our DFT code for the crystal's own cell, whose atoms were relaxed likewise, but on a k-mesh and with its symmetry kept. That hardly changed the gap.", "At each structure's end our DFT code searched for a lower electronic state, with the net spin free. The atoms were held in that search, so it can miss a state that is lower only once they have moved. For the states that count it found none more than 0.03 eV lower.", "With r²SCAN, VASP also relaxed the states that are stable or nearly so in a larger supercell, of 96 atoms whose images lie 13.4 Å apart, and corrected them likewise. That changed their energies by +0.27 eV at +3, +0.07 eV at +2, −0.10 eV at +1, +0.05 eV at 0, +0.02 eV at −1 and +0.11 eV at −2. HSE06 wasn't run in that cell, and its energies at those charges are given the same changes. Any other charge takes the change of the nearest one that was repeated.", "As the Fermi level rises through the gap, the defect's charge goes from +2 to 0. (+2/0) lies 1.02 eV above the valence-band top and 2.01 eV below the conduction-band bottom. It takes more than one electron at once (negative U), and there the charge +1 lies 0.25 eV higher. No negative state was found to be stable in the gap (though the crossing (0/−1) lies only 0.34 eV inside the conduction band).", "Counting from the valence-band top, the study from r²SCAN's energies, in the same gap, has (+2/0) at 1.00 eV.", "At a charge of 0, it has 2 Zn at 2.43 to 2.79 Å and 1 S at 2.79 Å, and one S atom has moved 1.4 Å away from it. At a charge of +2, it has 3 Zn at 2.66 to 3.16 Å and 2 S at 2.80 to 3.17 Å, and one S atom has moved 1.9 Å away from it, and two S have formed a bond of 2.08 Å.", "At a charge of −2 it can rearrange, but the best such structure that was found misses being stable by 0.61 eV where it comes nearest: it has 4 Zn at 2.60 to 2.91 Å, 1 Se at 2.87 Å and 3 S at 2.93 to 3.14 Å, and one Zn atom has moved 1.3 Å away from it.", "The defect's own relaxation in HSE06 gained 0.02 eV at +3, 0.01 eV at +2, 0.01 eV at +1, 0.01 eV at 0, 0.01 eV at −1 and 0.02 eV at −2.", "The following capture's numbers are only for information, and aren't settled, since one of its two states isn't counted as stable. At a charge of +2 the defect can capture an electron from the conduction-band bottom, which frees 1.76 eV. Of that relaxation, 0.05 eV is the correction for the cell's size, mostly for the ions' polarisation beyond it. The motion and its forces are only those within the cell. By the forces that set off that motion, the phonons' mean energy is 27 meV, and so the Huang–Rhys factor is 61. That makes the band 0.50 eV wide at half its height in the cold, and 0.72 eV at 300 K. The two states' parabolas cross 0.00 eV up, which is the classical barrier to capture without light. Any error in HSE06's gap passes into these energies. The two charges' structures weren't found in matching places and orientations, and copies that are alike in the crystal can differ in energy in this supercell at its one k-point. So the final state was relaxed again from its copy nearest the initial structure, and ended 0.06 eV lower. The forces lead towards that copy, so the relaxation and distance above are to it. This capture is at the level (+2/+1), 1.28 eV above the valence-band top and 1.76 eV below the conduction-band bottom. That isn't among the levels above, since the state at a charge of +1 misses being stable by 0.25 eV where it comes nearest. In that state, with one unpaired electron and 68% of the atoms' spin on one S, it has 2 Zn at 2.56 to 2.72 Å and 3 S at 2.64 to 3.11 Å, and one S atom has moved 1.3 Å away from it.", "At a charge of −2 at least one starting structure didn't settle, or moved atoms too far out for this cell, and is left out. The search stops at a charge of +3, though the defect may have more electrons to lose. So a level may be missing where the Fermi level is low. Runs beyond it were made, but some didn't settle or moved atoms too far out for this cell.", "HSE06 often makes so wide a gap too narrow, by a few tenths of an eV or, in the widest, by over 2 eV, so levels may lie further from one edge or both than is given, and one just inside the true gap may be missed."], "on DD-RSH-CAM": ["Our DFT code then relaxed the perfect cell and six of the defect's structures in DD-RSH-CAM, on the same lattice. The perfect cell's atoms hardly moved. The valence-band top and the gap of 3.71 eV are DD-RSH-CAM's by our DFT code for the crystal's own cell, whose atoms were relaxed likewise, but on a k-mesh and with its symmetry kept. That widened the gap by 0.01 eV. DD-RSH-CAM's share of exact exchange falls from 100% at short range to 18% at long range, which is the inverse of the crystal's electronic permittivity, and is half way between at 0.4 Å.", "At each structure's end our DFT code searched for a lower electronic state, with the net spin free. The atoms were held in that search, so it can miss a state that is lower only once they have moved. For the states that count it found none more than 0.03 eV lower.", "With r²SCAN, VASP also relaxed the states that are stable or nearly so in a larger supercell, of 96 atoms whose images lie 13.4 Å apart, and corrected them likewise. That changed their energies by +0.27 eV at +3, +0.07 eV at +2, −0.10 eV at +1, +0.05 eV at 0, +0.02 eV at −1 and +0.11 eV at −2. DD-RSH-CAM wasn't run in that cell, and its energies at those charges are given the same changes. Any other charge takes the change of the nearest one that was repeated.", "As the Fermi level rises through the gap, the defect's charge goes from +2 to 0. (+2/0) lies 1.36 eV above the valence-band top and 2.35 eV below the conduction-band bottom. It takes more than one electron at once (negative U), and there the charge +1 lies 0.28 eV higher. No negative state was found to be stable in the gap (though the crossing (0/−1) lies only 0.16 eV inside the conduction band).", "Counting from the valence-band top, the study from r²SCAN's energies, in HSE06's gap of 3.0 eV, has (+2/0) at 1.00 eV. That puts (+2/0) 2.04 eV below HSE06's conduction-band bottom.", "At a charge of 0, it has 2 Zn at 2.43 to 2.78 Å and 1 S at 2.80 Å, and one S atom has moved 1.4 Å away from it. At a charge of +2, it has 3 Zn at 2.65 to 3.14 Å and 2 S at 2.79 to 3.16 Å, and one S atom has moved 1.9 Å away from it, and two S have formed a bond of 2.06 Å.", "At a charge of −2 it can rearrange, but the best such structure that was found misses being stable by 0.31 eV where it comes nearest: it has 4 Zn at 2.58 to 2.89 Å, 1 Se at 2.88 Å and 3 S at 2.92 to 3.12 Å, and one Zn atom has moved 1.3 Å away from it.", "The defect's own relaxation in DD-RSH-CAM gained 0.05 eV at +3, 0.03 eV at +2, 0.03 eV at +1, 0.02 eV at 0, 0.02 eV at −1 and 0.05 eV at −2.", "The following capture's numbers are only for information, and aren't settled, since one of its two states isn't counted as stable. At a charge of +2 the defect can capture an electron from the conduction-band bottom, which frees 2.06 eV. Of that relaxation, 0.05 eV is the correction for the cell's size, mostly for the ions' polarisation beyond it. The motion and its forces are only those within the cell. By the forces that set off that motion, the phonons' mean energy is 27 meV, and so the Huang–Rhys factor is 67. That makes the band 0.53 eV wide at half its height in the cold, and 0.76 eV at 300 K. The two states' parabolas cross 0.01 eV up, which is the classical barrier to capture without light. Any error in DD-RSH-CAM's gap passes into these energies. The two charges' structures weren't found in matching places and orientations, and copies that are alike in the crystal can differ in energy in this supercell at its one k-point. So the final state was relaxed again from its copy nearest the initial structure, and ended 0.13 eV lower. The forces lead towards that copy, so the relaxation and distance above are to it. This capture is at the level (+2/+1), 1.64 eV above the valence-band top and 2.06 eV below the conduction-band bottom. That isn't among the levels above, since the state at a charge of +1 misses being stable by 0.28 eV where it comes nearest. In that state, with one unpaired electron and 70% of the atoms' spin on one S, it has 2 Zn at 2.54 to 2.71 Å and 2 S at 2.64 to 3.07 Å, and one S atom has moved 1.2 Å away from it.", "At a charge of −2 at least one starting structure didn't settle, or moved atoms too far out for this cell, and is left out. The search stops at a charge of +3, though the defect may have more electrons to lose. So a level may be missing where the Fermi level is low. Runs beyond it were made, but some didn't settle or moved atoms too far out for this cell."]}, "run_times": ["HSE06 single point, with a search for lower states, in our DFT code, 2 runs (48 to 49 atoms): 112 to 123 s each on 8 vCPUs (AMD EPYC).", "HSE06 relaxation, with a search for lower states, in our DFT code, 8 runs (48 to 49 atoms): 52 to 325 s each on 8 vCPUs (AMD EPYC, Intel Xeon).", "HSE06 band edges of the host in our DFT code, 2 runs (8 atoms): 10 s each on 16 vCPUs (Intel Xeon).", "HSE06 relaxation of the host's own cell in our DFT code (8 atoms): 12 s on 8 vCPUs (AMD EPYC).", "DD-RSH-CAM single point, with a search for lower states, in our DFT code, 2 runs (48 to 49 atoms): 164 to 678 s each on 8 vCPUs (AMD EPYC, Intel Xeon).", "DD-RSH-CAM relaxation, with a search for lower states, in our DFT code, 8 runs (48 to 49 atoms): 73 to 660 s each on 8 vCPUs (AMD EPYC, Intel Xeon).", "DD-RSH-CAM band edges of the host in our DFT code, 2 runs (8 atoms): 15 to 16 s each on 16 vCPUs (AMD EPYC, Intel Xeon).", "DD-RSH-CAM relaxation of the host's own cell in our DFT code (8 atoms): 11 s on 8 vCPUs (AMD EPYC).", "HSE06 single point of a reference in our DFT code (1 atoms): 5 s on 8 vCPUs (AMD EPYC).", "r²SCAN single point, with a search for lower states, in our DFT code, 3 runs (48 to 49 atoms): 29 to 75 s each on 8 vCPUs (AMD EPYC, Intel Xeon).", "r²SCAN single point of a reference in our DFT code (1 atoms): 17 s on 8 vCPUs (Intel Xeon).", "G₀W₀ of the host in our DFT code (8 atoms): 8 s on 16 vCPUs (AMD EPYC).", "G₀W₀ of a doped supercell in our DFT code, 2 runs (49 atoms): 99 to 135 s each on 16 vCPUs (AMD EPYC)."]}